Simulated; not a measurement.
{"series": "One layer on α-In₂Se₃-type Ga₂S₃ (fourfold side down), antiparallel, on a common lattice", "what_changes": "the upper layer", "about": "These values are gathered from the members' own records, and the series may have further members that aren't given here. A pair of members is compared in the methods that have both. The methods disagree on it if two put it in opposite orders, each by more than any stated margin, and it's otherwise too close to tell if one is within that margin. Signs are counted likewise. A percentage is null where the mean size is within the margin. Agreement between methods doesn't show that they're right.", "quantities": [{"quantity": "the size of the change in the potential's step between the two hollow stackings, in mV", "methods_and_checks": ["Plane-wave PAW DFT in VASP, for free-standing layers with static nuclei, each in its method's own structure. Any values in HSE06 or the RPA are instead single points on the r²SCAN+rVV10 structures. Each layer's type of structure is assumed, and it may never have been made in that form. r²SCAN+rVV10's steps are 10% off measured ones in bilayers and 20% in thicker stacks, for BN and dichalcogenides. It puts MoS₂'s above those of WS₂, MoSe₂ and WSe₂, where the one study of all four puts it lowest. Barriers, binding energies and gaps weren't checked against measurements, and the one wall's width that was is 51% too large. "], "members": [{"member": "α-In₂Se₃-type Ga₂S₃ (fourfold side down)", "r²SCAN+rVV10": 24.4, "LDA": 49.1, "HSE06-D3(BJ)": 16.6}, {"member": "α-In₂Se₃-type Ga₂S₃ (fourfold side up)", "r²SCAN+rVV10": 43.8, "LDA": 89.7, "HSE06-D3(BJ)": 29.9}], "agreement": {"margin": 1.0, "all methods": {"on_each_member's_sign": {"agree": 2, "disagree": 0}, "on_each_pair's_order": {"agree": 1, "disagree": 0}}, "LDA against r²SCAN+rVV10": {"on_each_member's_sign": {"agree": 2, "disagree": 0}, "on_each_pair's_order": {"agree": 1, "disagree": 0}, "mean_difference": 35.3, "mean_absolute_difference_as_percent_of_the_mean_size": 103.5, "mean_absolute_difference_in_changes_between_members_as_percent_of_their_mean_size": 109.3}, "HSE06-D3(BJ) against r²SCAN+rVV10": {"on_each_member's_sign": {"agree": 2, "disagree": 0}, "on_each_pair's_order": {"agree": 1, "disagree": 0}, "mean_difference": -10.8, "mean_absolute_difference_as_percent_of_the_mean_size": 31.8, "mean_absolute_difference_in_changes_between_members_as_percent_of_their_mean_size": 31.4}}}, {"quantity": "the barrier to sliding out of the lower hollow, in meV per cell"}, {"quantity": "the binding energy, in meV/Å²"}, {"quantity": "the spacing in the lower hollow, in Å", "methods_and_checks": ["Plane-wave PAW DFT in VASP, for free-standing layers with static nuclei, each in its method's own structure. Any values in HSE06 or the RPA are instead single points on the r²SCAN+rVV10 structures. Each layer's type of structure is assumed, and it may never have been made in that form. r²SCAN+rVV10's steps are 10% off measured ones in bilayers and 20% in thicker stacks, for BN and dichalcogenides. It puts MoS₂'s above those of WS₂, MoSe₂ and WSe₂, where the one study of all four puts it lowest. Barriers, binding energies and gaps weren't checked against measurements, and the one wall's width that was is 51% too large. "], "members": [{"member": "α-In₂Se₃-type Ga₂S₃ (fourfold side down)", "r²SCAN+rVV10": 3.171, "LDA": 2.992}, {"member": "α-In₂Se₃-type Ga₂S₃ (fourfold side up)", "r²SCAN+rVV10": 3.147, "LDA": 2.959}], "agreement": {"margin": 0.005, "all methods": {"on_each_member's_sign": {"agree": 2, "disagree": 0}, "on_each_pair's_order": {"agree": 1, "disagree": 0}}, "LDA against r²SCAN+rVV10": {"on_each_member's_sign": {"agree": 2, "disagree": 0}, "on_each_pair's_order": {"agree": 1, "disagree": 0}, "mean_difference": -0.183, "mean_absolute_difference_as_percent_of_the_mean_size": 5.8, "mean_absolute_difference_in_changes_between_members_as_percent_of_their_mean_size": 37.5}}}, {"quantity": "the gap in the hollow that is lower in r²SCAN+rVV10, in eV", "methods_and_checks": ["Plane-wave PAW DFT in VASP, for free-standing layers with static nuclei, each in its method's own structure. Any values in HSE06 or the RPA are instead single points on the r²SCAN+rVV10 structures. Each layer's type of structure is assumed, and it may never have been made in that form. r²SCAN+rVV10's steps are 10% off measured ones in bilayers and 20% in thicker stacks, for BN and dichalcogenides. It puts MoS₂'s above those of WS₂, MoSe₂ and WSe₂, where the one study of all four puts it lowest. Barriers, binding energies and gaps weren't checked against measurements, and the one wall's width that was is 51% too large. "], "members": [{"member": "α-In₂Se₃-type Ga₂S₃ (fourfold side down)", "r²SCAN+rVV10": 0.64, "LDA": 0.287, "HSE06": 1.125}, {"member": "α-In₂Se₃-type Ga₂S₃ (fourfold side up)", "r²SCAN+rVV10": 2.081, "LDA": 1.56, "HSE06": 2.664}]}]}